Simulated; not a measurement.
{"formula": "SrNi2V2O8", "space_group": "I4_1cd", "property": "orbital make-up of the electronic states", "method": {"name": "r²SCAN+U (U = 2.4 eV on Ni and 1 eV on V), with Löwdin's projections of the states", "program": "our DFT code", "known_error": "In our tests on eleven compounds of Cr to Ni, VASP's U, which acts on other orbitals than our DFT code's, gave the d states 1 to 9 points more of the valence edge, in one made the lowest empty state another band's, and moved the d states' centre up by up to 0.4 eV and the anion's p down by up to 0.6 in the five where those were compared, while another choice of orbitals often changes a share by 10 to 60% of itself."}, "notes": ["Our DFT code projects the states on free atoms' orbitals, made orthogonal by Löwdin's method, and our own script averages over energy, so counts and shares are approximate.", "A shell's centre is the mean energy of the middle 80% of its filled states, over all its element's atoms, and its marks are the means around their 10% and 90% points. Its count includes its share of the bonds, so a formally empty shell has one too.", "What a shell has below the lowest energy that is counted, as in the 2s bands of N, O and F, is left out, so its count can be short.", "Energies are from the valence-band top, and states are counted down to −12 eV. A shell may have gaps between its marks, so its centre is a mean and needn't be a level. Weight in a distant band can pull a mark far out, and the centre too.", "The U lowers the filled states of the shell that it acts on and raises the empty ones, so these figures depend on its size.", "The shares of the highest filled and the lowest empty state are means over any states that are degenerate with them. Those within 0.3 eV can differ, since a flatter band nearby can outweigh that state.", "The rest of the states lies in shells that aren't named, such as most elements' outer s, or in no orbital, as between the atoms. Most metals' empty p shells aren't projected on, so their neighbours' counts and shares take in part of that weight.", "The empty d shell of Sr is projected on for the shares, and not for the counts.", "The d shell of Sr is wide enough to take in part of the neighbours' states, so its weight in the filled states can be too high.", "The remaining notes are on the crystal's structure and ground state.", "In our tests on oxides of divalent Mn or Ni, the gap in r²SCAN with a U was mostly too narrow, by up to 1.8 eV.", "r²SCAN+U can choose the wrong magnetic order, or give one to a crystal that really has none."], "values": {"filled_shells": {"Ni 3d": {"electrons_per_atom": 8.2, "centre_eV": -2.32, "lower_mark_eV": -5.0, "upper_mark_eV": -0.5}, "V 3d": {"electrons_per_atom": 2.9, "centre_eV": -3.34, "lower_mark_eV": -4.9, "upper_mark_eV": -1.4}, "O 2p": {"electrons_per_atom": 4.9, "centre_eV": -2.54, "lower_mark_eV": -4.7, "upper_mark_eV": -0.6}}, "shares_within_0.3_eV_of_the_valence_band_top_percent": {"O 2p": 66, "Ni 3d": 26, "V 3d": 4, "Sr 4d": 1, "the rest": 3}, "shares_within_0.3_eV_of_the_conduction_band_bottom_percent": {"V 3d": 60, "Ni 3d": 19, "O 2p": 16, "Sr 4d": 1, "the rest": 5}, "shares_of_the_highest_filled_state_percent": {"O 2p": 69, "Ni 3d": 25, "V 3d": 3, "the rest": 3}, "shares_of_the_lowest_empty_state_percent": {"V 3d": 62, "Ni 3d": 19, "O 2p": 13, "the rest": 5}}, "structure": {"cell": {"a": 12.179, "c": 8.335}, "sites": [["Sr", "8a", 0, 0, 0], ["Ni", "16b", 0.1666, 0.17, 0.2809], ["V", "16b", 0.0797, 0.2592, 0.9097], ["O", "16b", 0.0037, 0.3521, 0.5035], ["O", "16b", 0.0015, 0.171, 0.3088], ["O", "16b", 0.1605, 0.3314, 0.7741], ["O", "16b", 0.1573, 0.1795, 0.0401]], "relaxed_in": "r²SCAN+U (U = 2.4 eV on Ni and 1 eV on V)", "starting_structure": "a measured one from the Crystallography Open Database"}, "ground_state": {"method": "r²SCAN+U", "program": "our DFT code", "energy_above_hull_meV_per_atom": 0, "magnetic_order": "antiferromagnetic"}, "run_times": {"this_property": ["Our DFT code, r²SCAN+U single point with density of states, 2 runs (52 atoms, 4×4×4 k-mesh, 8×8×8 k-mesh for the density of states, spin-polarised): 16 to 17 min each on 16 vCPUs (AMD EPYC).", "Of these, the runs added for the analysis of the shells (methods run: r²SCAN+U) used 4.5 vCPU-hours.", "Of these, the runs added for the analysis of the band edges (methods run: r²SCAN+U) used 4.3 vCPU-hours.", "A calculation may also rest on runs that weren't added for it."]}}